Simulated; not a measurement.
{"formula": "SrRh2As2", "space_group": "P2_1/c", "property": "phonon-limited electrical resistivity", "method": {"name": "Harmonic phonons and their coupling to the electrons by linear response in PBEsol, without spin–orbit coupling, and then the Boltzmann equation, whose result our own script scales to the converged plasma energy", "program": "dft", "known_error": "In our tests on 16 compounds, which were without spin–orbit coupling, it gave 0.45 to 1.6 times the measured resistivities, and typically 0.75 times."}, "notes": ["The mesh of phonons stands for a supercell 11 Å wide. The electrons' smearing of 0.4 eV, with which the phonons were calculated, can hide a weak charge-density wave. For the sums over the Fermi surface, the phonons and their coupling were interpolated onto a much denser mesh.", "The resistivity that is given without an axis is the inverse of the conductivity's mean over directions, the mean free path is a mean too, and the plasma energy a root mean square.", "In our tests on 19 superconductors, which were without spin–orbit coupling, λ in PBEsol missed the value inferred from experiment by a factor of 1.4 on average.", "It's in PBEsol since the DFT code's linear response in r²SCAN, as we've set it up, could have outlasted the time that we give a run."], "values": {"resistivity_300K_microohm_cm": 69, "principal_resistivity_300K_microohm_cm": [38, 88, 160], "directions_of_principal_resistivity": ["at 2° to a", "along b", "at 8° to c"], "resistivity_rise_300K_percent_per_K": 0.35, "resistivity_77K_microohm_cm": 12, "resistivity_of_8nm_wire_along_best_of_three_axes_300K_microohm_cm": 58, "current_weighted_mean_free_path_300K_nm": 5.2, "drude_lifetime_300K_fs": 12, "electronic_thermal_conductivity_by_wiedemann_franz_300K_W_per_m_K": 11, "plasma_energy_eV": 2.4, "principal_plasma_energy_eV": [1.5, 2.1, 3.3], "directions_of_principal_plasma_energy": ["at 8° to c", "along b", "at 3° to a"], "root_mean_square_fermi_speed_1e6_m_per_s": 0.37, "states_of_both_spins_at_fermi_level_per_eV_per_atom": 0.31, "electron_phonon_coupling_lambda": 0.31, "transport_electron_phonon_coupling": 0.33, "phonon_energy_below_which_half_of_the_transport_coupling_lies_meV": 13, "phonon_energy_below_which_half_of_the_resistivity_at_77K_lies_meV": 11}, "structure": {"cell": {"a": 4.227, "b": 11.388, "c": 8.436, "beta": 95.54}, "sites": [["Sr", "4e", 0.244, 0.2455, 0.1355], ["Rh", "4e", 0.2215, 0.0077, 0.8813], ["Rh", "4e", 0.3136, 0.5111, 0.8518], ["As", "4e", 0.1821, 0.5888, 0.1131], ["As", "4e", 0.2794, 0.6209, 0.6094]], "relaxed_in": "r²SCAN", "starting_structure": "a calculated one from the Materials Cloud three-dimensional crystals database, as copied in the data set Massive Atomic Diversity"}, "ground_state": {"method": "r²SCAN", "program": "dft", "energy_above_hull_meV_per_atom": 0, "magnetic_order": "none"}, "notes_on_the_results": {"notes": ["The values aren't for the structure given, but for the one to which it relaxes again in PBEsol, where its volume is 3.7% smaller and its cell's proportions change by 3%.", "In μΩ cm, the resistivity is 1207 times the transport coupling, λ_tr, over the square of the plasma energy in eV, times 0.97 for how fully 300 K excites the phonons, and times 1.03 for the rest: the current favours the states that scatter least, and the bands change within kT of the Fermi level. The rise with temperature and the value at 77 K are by Ziman's formula, which at 77 K lay 10 to 80% above the full Boltzmann equation in our tests.", "The wire is a square one along a, the best of three directions at right angles, whose walls scatter every electron diffusely. Wires in other directions may differ: in our two tests on cubic metals, they gave up to 7% more in NiAl, and about twice as much in ReO₃.", "The mean free path isn't scaled to the converged plasma energy, and its convergence with the mesh for the Fermi surface wasn't checked. With an eighth of the points on the mesh for the Fermi surface, the resistivity comes out within 1%, and the wire's differs by under 1%. The density of states on the mesh for the Fermi surface is 4% below the converged one, so λ is probably about as much too low. The figure that is given for the states at the Fermi level is the converged one, and not the mesh's. The phonons' own mesh wasn't refined. At q = (0, 0, 0.5), q = (0, 0.5, 0), q = (0, 0.5, 0.5), q = (0.5, 0, −0.5), q = (0.5, 0.5, 0) and q = (0.5, 0.5, −0.5) in the reciprocal axes of the cell that is given, where a distortion would double the primitive cell, the phonons are merely interpolated, so an instability there could be missed."]}, "run_times": {"this_property": ["PBEsol single point (20 atoms, 24 k-points): 25 s on 4 vCPUs (Intel Xeon).", "PBEsol single point (20 atoms, 240 k-points): 47 s on 16 vCPUs (Intel Xeon).", "PBEsol relaxation (20 atoms, 108 k-points, 6 steps): 21 s on 16 vCPUs (AMD EPYC).", "PBEsol DFPT electron–phonon coupling with its ground state, Boltzmann resistivity and Eliashberg equations (20 atoms, 108 k-points, 4-point q-mesh, 2,048-point fine k- and q-mesh): 2.1 h on 60 vCPUs (Intel Xeon).", "Together these used 128 vCPU-hours."]}}